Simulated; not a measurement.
{"formula": "Nb3V3Pt2", "space_group": "Pmm2", "property": "Bader charges", "method": {"name": "r²SCAN, with Bader's analysis of the density", "program": "our DFT code", "known_error": "In our tests on over 100 crystals, our DFT code's and VASP's mean charges of an element differed by 0.01 e in the median, and by about 0.3 e at most, in perchlorates, where our DFT code's match a calculation with all the electrons."}, "notes": ["A Bader charge is not an oxidation state: in a salt it's usually smaller, and in an alloy it also counts how the atoms share the space.", "Our own script averages the atoms' charges, and gives any maximum of the density on a bond between two like atoms of a non-metal or metalloid to those atoms.", "Electrons between the atoms, as in an electride, count as an atom's unless the density has a maximum there.", "The values leave out spin–orbit coupling.", "The remaining notes are on the crystal's structure and ground state.", "r²SCAN can give a metal moments that are too large, or that the real one lacks, and can choose the wrong order."], "caution": "The crystal's structure or ground state is in some doubt; see the notes after the results.", "values": {"mean_charges_e": {"Nb": 0.74, "V": 0.73, "Pt": -2.2}, "mean_basin_volumes_Å3": {"Nb": 14.7, "V": 11.8, "Pt": 23.4}}, "structure": {"cell": {"a": 5.004, "b": 5.053, "c": 4.996}, "sites": [["Nb", "1a", 0, 0, 0], ["Nb", "2h", 0.5, 0.2501, 0.2643], ["V", "1a", 0, 0, 0.5007], ["V", "2f", 0.2487, 0.5, 0.7513], ["Pt", "1b", 0, 0.5, 0.2569], ["Pt", "1c", 0.5, 0, 0.7576]], "relaxed_in": "r²SCAN", "starting_structure": "a calculated one from the Open Quantum Materials Database"}, "ground_state": {"method": "r²SCAN", "program": "our DFT code", "energy_above_hull_meV_per_atom": 32, "magnetic_order": "ferrimagnetic", "kind_of_order_is_decided_in_this_method": false}, "notes_on_the_results": {"notes": ["The remaining notes are on the crystal's structure and ground state.", "The magnetic order is undecided, since most of the net moment is that of V spins, alone or in chains or layers, on which the other spins' couplings largely cancel, and no order was obtained that differs only in that these alternate."]}, "run_times": {"this_property": ["Our DFT code, r²SCAN single point with Bader charges (8 atoms, 686 k-points, spin-polarised): 3.6 min on 16 vCPUs (Intel Xeon)."]}}